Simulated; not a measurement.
{"formula": "LaPdSb", "space_group": "P6_3/mmc", "property": "Raman spectrum", "method": {"name": "harmonic modes at Γ, from force constants by displacements in r²SCAN+rVV10", "program": "The DFT code, with our own scripts for the modes and their symmetries", "known_error": "In our tests on 8 metals, half of 23 measured Raman lines were met within 2.1%, but three were 13 to 15% off; none of those crystals had an imaginary mode at Γ."}, "notes": ["Only a few kinds of bond are examined in naming a mode's motion, so it may also stretch others.", "The lines' areas aren't calculated.", "The k-points can move a metal's low modes far: in our tests a denser mesh raised one by half in one metal, and made a large imaginary one real in another.", "The values leave out spin–orbit coupling."], "caution": "Some of these results are doubtful; see the notes after them.", "structure": {"cell": {"a": 4.612, "c": 8.206}, "sites": [["La", "2a", 0, 0, 0], ["Pd", "2c", "1/3", "2/3", 0.25], ["Sb", "2d", "1/3", "2/3", 0.75]], "relaxed_in": "r²SCAN+rVV10", "starting_structure": "a calculated one from the Materials Project"}, "values": {"lines_allowed_by_symmetry": 2, "strongest_line_cm-1": null, "strongest_line_percent_of_area": null, "strongest_line_efficiency_1e-9_per_cm_per_sr": null, "total_efficiency_1e-9_per_cm_per_sr": null, "lines": [{"frequency_cm-1": 69, "symmetry": "E2g", "kinetic_energy_and_motion": "Pd 58%, Sb 42%"}, {"frequency_cm-1": 187, "symmetry": "E2g", "kinetic_energy_and_motion": "Sb 58%, Pd 42%; stretches Pd–Sb"}], "optical_modes_by_where_symmetry_allows_them": {"Raman": "2E2g", "infrared": "2A2u + 2E1u", "neither Raman nor infrared": "2B1g + B2u + E2u"}}, "ground_state": {"method": "r²SCAN+rVV10", "program": "dft", "energy_above_hull_meV_per_atom": 0, "magnetic_order": "none"}, "notes_on_the_results": {"notes": ["In r²SCAN+rVV10 the crystal has no gap, so any laser would be in resonance.", "An imaginary frequency means that in r²SCAN+rVV10 the crystal would distort along that vibration. Moving the atoms along the vibration at 35i cm⁻¹ would lower the space group to P6_3mc.", "An imaginary mode, A2u at 35i cm⁻¹, isn't Raman-active, and so isn't among the lines.", "Its harmonic spectrum, by frozen waves, has a mode of 33i cm⁻¹ at Γ, so the crystal may distort at 0 K, and all of this is for the undistorted structure."]}, "run_times": {"this_property": ["r²SCAN+rVV10 finite-difference Γ-point phonons with their ground state (6 atoms, 726 k-points): 1.8 min on 16 vCPUs (AMD EPYC)."]}}